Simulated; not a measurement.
{"formula": "Tl3BeF5", "space_group": "I4/mcm", "property": "spin–orbit splittings at the band edges", "method": {"name": "r²SCAN with spin–orbit coupling", "program": "dft", "known_error": "In our tests on 11 semiconductors with no atom heavier than tellurium, r²SCAN's split-off energies were typically 5% under the measured ones (in Carrier and Wei, arXiv:cond-mat/0403409), while its gaps are usually too narrow, and its spin splittings have had only one test against measurement (Sakano et al., arXiv:1205.3005)."}, "notes": ["The bands, and so the gap, were made self-consistent with spin–orbit coupling, with no atom moved.", "The crystal has an inversion, which with time reversal keeps every level twofold, so no band's spins are split.", "Coordinates of k are in the reciprocal axes of the conventional cell.", "The remaining notes are on the crystal's structure and ground state.", "Without spin–orbit coupling, the gap in r²SCAN of a halide of Tl or Pb is typically about 10% too narrow.", "With spin–orbit coupling a gap in r²SCAN is usually too narrow, so it needn't be nearer the real one than the gap without."], "values": {"r²SCAN_gap_without_the_coupling_eV": 3.86, "r²SCAN_gap_with_the_coupling_eV": 3.63, "valence_top_at": "zone-boundary point k = (0, 0, 1)", "conduction_bottom_at": "zone-boundary point k = (0.5, 0.5, 0)", "valence_spin_splitting_meV": 0, "valence_spin_splitting_coefficient_α_eV_Å": 0, "conduction_spin_splitting_meV": 0, "conduction_spin_splitting_coefficient_α_eV_Å": 0}, "structure": {"cell": {"a": 7.375, "c": 11.34}, "sites": [["Tl", "4a", 0, 0, 0.25], ["Tl", "8h", 0.1825, 0.6825, 0], ["Be", "4b", 0, 0.5, 0.25], ["F", "4c", 0, 0, 0], ["F", "16l", 0.1218, 0.6218, 0.3295]], "relaxed_in": "r²SCAN", "starting_structure": "a calculated one from the Alexandria database"}, "ground_state": {"method": "r²SCAN", "program": "dft", "energy_above_hull_meV_per_atom": 9, "magnetic_order": "none"}, "notes_on_the_results": {"notes": ["Without the coupling, neither edge is a threefold level that lies clear of the other bands, so no split-off energy is given."]}, "run_times": {"this_property": ["r²SCAN+SOC single point with band energies (18 atoms, 3×3×3 k-mesh, with a search for the band edges over many further k-points): 14 s on 16 vCPUs (Intel Xeon)."]}}